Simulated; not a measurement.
{"formula": "CoPd2S2", "space_group": "Ibam", "property": "plasma frequency and Fermi velocity", "method": {"name": "r²SCAN", "program": "The DFT code and BoltzTraP2 26.3.1", "known_error": "In our tests on 28 metals, its plasma frequencies missed the measured ones by 13% in the median and were mostly too high, most of all in the magnets Fe and FeSn, at 1.7 and 2.6 times the measured."}, "notes": ["BoltzTraP2 interpolated the bands from 9092 irreducible k-points. The sums over the Fermi surface are at 300 K, without spin–orbit coupling, averaged over magnetic domains. The plasma frequency is Drude's, unscreened. All electrons are taken to have one mean free path λ, which isn't calculated. Correlations that make electrons heavier are left out.", "These are the figures of the magnetic order that is given, and can change much with that order."], "caution": "The crystal's structure or ground state is in some doubt; see the notes after the results.", "structure": {"cell": {"a": 5.784, "b": 10.068, "c": 4.913}, "sites": [["Co", "4a", 0, 0, 0.25], ["Pd", "8j", 0.1168, 0.3795, 0], ["S", "8j", 0.2089, 0.1359, 0]], "relaxed_in": "r²SCAN", "starting_structure": "a calculated one from the Alexandria database"}, "values": {"plasma_frequency_eV": 2.51, "rms_fermi_velocity_1e5_m_per_s": 2.72, "resistivity_times_mean_free_path_1e-16_ohm_m2": 23.3, "lowest_plasma_frequency_eV": 2.43, "highest_plasma_frequency_eV": 2.62, "resistivity_times_mean_free_path_along_best_axis_1e-16_ohm_m2": 22.5, "resistivity_times_mean_free_path_along_worst_axis_1e-16_ohm_m2": 23.8}, "ground_state": {"method": "r²SCAN", "program": "dft", "energy_above_hull_meV_per_atom": 111, "magnetic_order": "antiferromagnetic", "kind_of_order_is_decided_in_this_method": false}, "notes_on_the_results": {"notes": ["The plasma frequency is 2.62 eV along b, 2.47 along a and 2.43 along c, with a root mean square of 2.51. On their own k-mesh, these sums have 0.46 states per eV and atom at the Fermi level.", "The resistivity times λ is 22.5 × 10⁻¹⁶ Ω m² along a, 23.8 along c and 23.8 along b, with a harmonic mean of 23.3.", "The remaining notes are on the crystal's structure and ground state.", "The magnetic order is undecided, since the lowest states are too close to rank with confidence. DFT often gives a metal weak moments that the real one lacks, so this one's may not be real."]}, "run_times": {"this_property": ["r²SCAN single point with band energies, 44 runs (20 atoms, 336 k-points, spin-polarised): from 71 s (bands at 364 k-points) to 4.2 min (bands at 354 k-points) on 16 vCPUs, summing to 89 min.", "BoltzTraP2, band interpolation and Boltzmann transport, 3 runs (20 atoms): from 5 s (16 bands, 146 irreducible k-points) to 9 s (18 bands, 1,082 irreducible k-points) on 4 vCPUs (AMD EPYC), summing to 20 s.", "BoltzTraP2, band interpolation and Boltzmann transport, 2 runs (20 atoms, 18 bands): 28 s (3,180 irreducible k-points) and 3.2 min (9,092 irreducible k-points) on 32 vCPUs (AMD EPYC).", "Together these used 26 vCPU-hours."]}}